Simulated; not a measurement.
{"formula": "ScAu3", "space_group": "Pmmn", "property": "Bader charges", "method": {"name": "r²SCAN, with Bader's analysis of the density", "program": "our DFT code", "known_error": "In our tests on over 100 crystals, our DFT code's and VASP's mean charges of an element differed by 0.01 e in the median, and by about 0.3 e at most, in perchlorates, where our DFT code's match a calculation with all the electrons."}, "notes": ["A Bader charge is not an oxidation state: in a salt it's usually smaller, and in an alloy it also counts how the atoms share the space.", "Our own script averages the atoms' charges, and gives any maximum of the density on a bond between two like atoms of a non-metal or metalloid to those atoms.", "Electrons between the atoms, as in an electride, count as an atom's unless the density has a maximum there.", "The values leave out spin–orbit coupling."], "caution": "The crystal's structure or ground state is in some doubt; see the notes after the results.", "values": {"mean_charges_e": {"Sc": 1.73, "Au": -0.58}, "mean_basin_volumes_Å3": {"Sc": 10.2, "Au": 20.5}}, "structure": {"origin_choice": 2, "cell": {"a": 4.854, "b": 5.893, "c": 5.017}, "sites": [["Sc", "2a", 0.25, 0.25, 0.1545], ["Au", "2b", 0.25, 0.75, 0.1563], ["Au", "4e", 0.25, 0.502, 0.6619]], "relaxed_in": "r²SCAN", "starting_structure": "a calculated one from the Materials Cloud three-dimensional crystals database, as copied in the data set Massive Atomic Diversity"}, "ground_state": {"method": "r²SCAN", "program": "our DFT code", "energy_above_hull_meV_per_atom": 10, "magnetic_order": "none"}, "notes_on_the_results": {"notes": ["The remaining notes are on the crystal's structure and ground state.", "Learned potentials relaxed some other structures of this formula and put them higher, and DFT didn't calculate them, so one may still be lower."]}, "run_times": {"this_property": ["Our DFT code, r²SCAN single point with Bader charges (8 atoms, 588 k-points): 40 s on 4 vCPUs (AMD EPYC)."]}}